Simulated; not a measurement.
{"formula": "Cs3Na2I3Cl2", "space_group": "I4/mmm", "property": "orbital make-up of the electronic states", "method": {"name": "r²SCAN+rVV10, with Löwdin's projections of the states", "program": "our DFT code", "known_error": "In our tests on 61 crystals, our DFT code and VASP agreed within 0.05 eV on a centre and 1 point on a share nine times in ten, but another choice of orbitals often changes a share by 10 to 60% of itself, and typically moves a centre by 0.1 eV, or by 0.3 for an early metal's d and 0.7 for a metal's p."}, "notes": ["Our DFT code projects the states on free atoms' orbitals, made orthogonal by Löwdin's method, and our own script averages over energy, so counts and shares are approximate.", "A shell's centre is the mean energy of the middle 80% of its filled states, over all its element's atoms, and its marks are the means around their 10% and 90% points. Its count includes its share of the bonds, so a formally empty shell has one too.", "Energies are from the valence-band top, and states are counted down to −17 eV. A shell may have gaps between its marks, so its centre is a mean and needn't be a level. Weight in a distant band can pull a mark far out, and the centre too.", "The shares of the highest filled and the lowest empty state are means over any states that are degenerate with them. Those within 0.3 eV can differ, since a flatter band nearby can outweigh that state.", "The empty d shell of Cs isn't projected on, so the other atoms' shares take in part of that weight.", "These states are calculated without spin–orbit coupling, which would split Cs 5p and I 5p.", "The remaining notes are on the crystal's structure and ground state.", "The gap of a halide in r²SCAN+rVV10 is typically 25 to 35% too narrow, by our tests.", "With spin–orbit coupling a gap in r²SCAN+rVV10 is usually too narrow, so it needn't be nearer the real one than the gap without."], "caution": "Some of these results are doubtful; see the notes after them.", "structure": {"cell": {"a": 5.348, "c": 29.375}, "sites": [["Cs", "2a", 0, 0, 0], ["Cs", "4e", 0, 0, 0.3614], ["Na", "4e", 0, 0, 0.2284], ["I", "2b", 0, 0, 0.5], ["I", "4e", 0, 0, 0.1259], ["Cl", "4d", 0, 0.5, 0.25]], "relaxed_in": "r²SCAN+rVV10", "starting_structure": "a calculated one from the Alexandria database"}, "values": {"filled_shells": {"Cs 5p": {"electrons_per_atom": 6.0, "centre_eV": -7.14, "lower_mark_eV": -7.4, "upper_mark_eV": -6.7}, "I 5p": {"electrons_per_atom": 5.7, "centre_eV": -0.62, "lower_mark_eV": -1.0, "upper_mark_eV": -0.2}, "Cl 3p": {"electrons_per_atom": 5.8, "centre_eV": -1.97, "lower_mark_eV": -2.7, "upper_mark_eV": -1.4}}, "shares_within_0.3_eV_of_the_valence_band_top_percent": {"I 5p": 96, "the rest": 3}, "shares_within_0.3_eV_of_the_conduction_band_bottom_percent": {"I 5p": 2, "Cl 3p": 1, "the rest": 98}, "shares_of_the_highest_filled_state_percent": {"I 5p": 98, "the rest": 2}, "shares_of_the_lowest_empty_state_percent": {"the rest": 100}}, "ground_state": {"method": "r²SCAN+rVV10", "program": "our DFT code", "energy_above_hull_meV_per_atom": 70, "magnetic_order": "none"}, "notes_on_the_results": {"notes": ["The highest energy at which Cs 5p holds most of the states is −6.65 eV, and the next band begins 3.70 eV above that.", "The rest of the states lies in shells that aren't named, such as most elements' outer s, or in no orbital, as between the atoms. At the conduction-band bottom it is so large that the named shells are a poor description. Most metals' empty p shells aren't projected on, so their neighbours' counts and shares take in part of that weight."]}, "run_times": {"this_property": ["Our DFT code, r²SCAN+rVV10 single point with density of states (10 atoms, 5×5×5 k-mesh, 11×11×11 k-mesh for the density of states): 32 s on 16 vCPUs (Intel Xeon)."]}}